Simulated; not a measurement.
{"formula": "Tl3CoCl6", "space_group": "Cmc2_1", "property": "magnetic ground state among collinear orders", "method": {"name": "r²SCAN+U+rVV10 (U = 2.3 eV on Co)", "program": "dft", "known_error": "On oxides and halides with a U in our tests, it told rightly whether a magnet has a net moment or is an antiferromagnet in 158 of 184, missed measured ordered moments by 0.3 μB on average, and gave an order to 10 of 11 that really have none. Its competing phases and elements may have used any of our builds. Put on one zero, their energies agreed within 0.13 meV per atom in nine of ten, but about one magnetic run in fifty ended in another state."}, "notes": ["The moments are spins alone, and a site's is that within a sphere whose radius is about 0.4 of its atom's shortest bond.", "A label such as Tl2 counts that element's sites, in the structure's order.", "The values with spin–orbit coupling rest on a further run, with no atom moved and the spins started along c. All the others leave it out.", "Moments that are too large can reverse the polarisation's sign, as they do in iron."], "caution": "Some of these results are doubtful; see the notes after them.", "structure": {"cell": {"a": 10.933, "b": 14.77, "c": 7.303}, "sites": [["Tl", "4a", 0, 0.1223, 0], ["Tl", "8b", 0.1905, 0.3987, 0.0144], ["Co", "4a", 0, 0.3156, 0.5804], ["Cl", "4a", 0, 0.2987, 0.2743], ["Cl", "4a", 0, 0.4609, 0.6866], ["Cl", "8b", 0.1714, 0.254, 0.7043], ["Cl", "8b", 0.1634, 0.0032, 0.2604]], "relaxed_in": "r²SCAN+U+rVV10 (U = 2.3 eV on Co)", "starting_structure": "a calculated one from the Alexandria database"}, "values": {"magnetic_order": "ferromagnetic", "kind_of_order_is_decided_in_this_method": false, "net_moment_μB_per_formula_unit": 3.97, "magnetisation_T": 0.16, "site_moments_μB": {"Tl2": 0.12, "Co": 2.6, "Cl1": 0.1, "Cl2": 0.11, "Cl3": 0.11, "Cl4": 0.12}, "spin_polarisation_at_fermi_level_percent": -35, "with_spin_orbit": {"sizes_of_spin_moments_μB": {"Co": 2.6}, "net_spin_moment_μB_per_formula_unit": 3.96}, "without_it_on_the_same_k_points": {"sizes_of_spin_moments_μB": {"Co": 2.6}, "net_spin_moment_μB_per_formula_unit": 3.96}, "list_of_orders": [{"order": "parallel spins", "energy_meV_per_magnetic_atom": 0}, {"order": "spins opposed in all of the Co–Co pairs at 6.56 Å and none at 6.85 Å", "energy_meV_per_magnetic_atom": 1.0}, {"order": "spins opposed in none of the Co–Co pairs at 6.56 Å and half at 6.85 Å", "energy_meV_per_magnetic_atom": 2.0}, {"order": "spins opposed in all of the Co–Co pairs at 6.56 Å and half at 6.85 Å", "energy_meV_per_magnetic_atom": 4.8}]}, "ground_state": {"method": "r²SCAN+U+rVV10", "program": "dft", "energy_above_hull_meV_per_atom": 124}, "notes_on_the_results": {"notes": ["By their coarse meshes of k-points, the list's energies can be several meV off.", "The polarisation is averaged over about 0.1 eV, and is negative since it favours the minority spin.", "The crystal's strongest bonds, judged by their lengths, formed chains before its relaxation, and now form a three-dimensional network.", "The magnetic order is undecided, since the lowest states are too close to rank with confidence. One of them has opposed spins and no net moment, and the values are for another.", "This is the lowest state found from 13 collinear starts. The list's distances and energies, per Co, are from rougher runs with fewer k-points, on the structure relaxed from parallel spins. With the two compared states relaxed and with the full k-points, the best other state lies 1.8 meV per Co higher. The list leaves out further states, from +6.1 up.", "The electrons with a U may settle in several states, and this is the lowest that a search found in this cell.", "The majority spin has a gap of 3.92 eV, with the Fermi level within 0.05 eV of its lower edge.", "The crystal comes out as a metal with its U, which suits insulators: a U favours moments, and an order of charges or orbitals that would open a gap can be missed."]}}